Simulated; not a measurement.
{"formula": "MgTi4(PO4)6", "space_group": "R-3", "property": "electronic permittivity and Born charges", "method": {"name": "HSE06 perturbation theory, with the ions held, on the structure from r²SCAN", "program": "dft", "known_error": "In our tests of HSE06 on 19 crystals without moments, the electronic permittivity was typically 2% from the measured one, and at worst 35% too low."}, "notes": ["The indices and the reflectance, at normal incidence, hold well below the gap and above the vibrations, and the polarisability is by Clausius and Mossotti's relation. A single permittivity is a mean over directions, and the single index and the reflectance follow from the mean electronic permittivity. The principal indices are listed lowest first, and the birefringence is their spread.", "Tensors have x along a and y in the plane of a and b, and a Born tensor is that of the atom at its site's listed position, with a row for each direction of the field. An element's sites are numbered in the structure's order.", "The structure's stability wasn't tested in HSE06.", "The remaining notes are on the crystal's structure and ground state.", "In a wide-gap oxide of Ti, V, Nb, Ta, Mo or W, the gap in r²SCAN is typically 0 to 15% below the measured edge of absorption, by our tests."], "values": {"electronic_permittivity": 3.28, "refractive_index": 1.81, "principal_refractive_indices": [1.777, 1.828, 1.828], "birefringence": 0.05, "reflectance_below_the_gap": 0.083, "electronic_polarisability_Å3_per_formula_unit": 45.0, "electronic_permittivity_tensor": [[3.34, 0, 0], [0, 3.34, 0], [0, 0, 3.16]], "born_charges_e": [{"site": "Mg", "mean": 2.36, "tensor": [[2.13, -0.08, 0], [0.08, 2.13, 0], [0, 0, 2.8]]}, {"site": "Ti1", "mean": 5.53, "tensor": [[5.55, -0.22, 0], [0.22, 5.55, 0], [0, 0, 5.49]]}, {"site": "Ti2", "mean": 5.89, "tensor": [[6.16, 0.13, 0], [-0.13, 6.16, 0], [0, 0, 5.35]]}, {"site": "P", "mean": 4.58, "tensor": [[4.89, -0.4, 0.01], [-0.46, 4.85, -0.33], [1.19, 0.5, 4.0]]}, {"site": "O1", "mean": -2.21, "tensor": [[-1.54, 1.03, -0.95], [0.83, -2.7, 1.48], [-0.85, 1.29, -2.39]]}, {"site": "O2", "mean": -2.1, "tensor": [[-1.56, 0.72, 0.73], [0.73, -2.35, -1.24], [0.52, -1.23, -2.38]]}, {"site": "O3", "mean": -2.27, "tensor": [[-1.51, 0.95, 0.26], [1.19, -3.84, -0.84], [0.63, -1.2, -1.47]]}, {"site": "O4", "mean": -2.2, "tensor": [[-2.1, 1.18, -0.27], [1.11, -2.65, 0.39], [-0.5, 0.82, -1.84]]}]}, "structure": {"cell": {"a": 8.577, "c": 20.561}, "sites": [["Mg", "3a", 0, 0, 0], ["Ti", "6c", 0, 0, 0.146], ["Ti", "6c", 0, 0, 0.3687], ["P", "18f", 0.008, 0.2925, 0.7461], ["O", "18f", 0.0124, 0.1922, 0.8081], ["O", "18f", 0.0091, 0.1904, 0.6865], ["O", "18f", 0.0218, 0.1964, 0.4191], ["O", "18f", 0.0276, 0.8433, 0.9241]], "relaxed_in": "r²SCAN", "starting_structure": "a calculated one from the Materials Project"}, "ground_state": {"method": "r²SCAN", "program": "dft", "energy_above_hull_meV_per_atom": 0, "magnetic_order": "none"}, "run_times": {"this_property": ["HSE06 single point (35 atoms, 9 k-points): 15 s on 16 vCPUs (AMD EPYC).", "HSE06 DFPT permittivity and Born charges with their ground state (35 atoms, 9 k-points, further k-points of its own for the field's response): 2.2 min on 16 vCPUs (Intel Xeon).", "Together these used 40 vCPU-minutes."]}}